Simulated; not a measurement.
{"material": "P4/mmm CoPt(101) on Fd-3m ZrW₂(111)", "family": "joints between two conductors", "design": {"substrate": "ZrW2", "film": "CoPt", "fit": 1}, "method": "One abrupt interface between two stoichiometric slabs in vacuum, at 0 K, with the film strained to the substrate. Indices are on the axes of each space group's standard setting. Each crystal was relaxed beforehand in r²SCAN+rVV10 in VASP. The learned potential PET-MAD ranked its faces and endings, and with D3 chose the arrangement, and but for magnetic metals and some other magnets set the film's thinning and inner displacements and each slab's far face, which DFT holds as they are. r²SCAN+rVV10 in our DFT code (PAW, 480 eV, dipole correction) relaxed up to 6 Å on each side of the interface, and the same atoms of each slab alone, for up to three pairs of endings. The values are those of the pair with the highest work of separation less the cost of its two cuts, which is the potential's less what the bare slabs gain in DFT.", "check_against_measurements": {"summary": "The works were compared with published values for 30 pairs. The 6 pairs of solid elements, whose values rest on estimated surface energies, were 0.27 J/m² off (root mean square), but the 24 of a metal on a carbide, nitride or boride, mostly measured as liquid drops and then raised by 28% (the median by which the solid metals' calculated surface energies exceed their liquids' measured surface tensions), were 1.3 J/m² too high on average, and their differences hardly beat predicting none (1.15 against 1.26 J/m²). The work functions of 41 faces, nearly all of elements, were 0.31 eV off, and 0.11 eV too low on average. Works between other compounds, and the distance, are unchecked. About a fifth of the library was added after this comparison: most of its magnets, ordered alloys and semimetals, every crystal of over 24 atoms, and those with Pr, Nd or a noble gas.", "properties": {"work of separation": {"bar": "missed, with an error in a change of 1.18 J/m², against a bar of 0.45 and 1.44 for predicting no change", "least_change_taken_as_resolved": "1.45 J/m²"}, "contact potential": {"bar": "missed, with an error in a change of 0.41 eV, against a bar of 0.30 and 0.82 for predicting no change", "least_change_taken_as_resolved": "0.45 eV"}}}, "warnings": ["Nothing tests how far the two crystals would react in time, or whether this interface could be grown. Other faces, endings or oxygen contents can give very different values."], "substrate": {"formula": "ZrW2", "space_group": "Fd-3m", "lattice_lengths_A": [7.607, 7.607, 7.607], "face": "(111)", "cells_in_the_ending": 1, "outer_planes_before_relaxing": "W₃, Zr at 1.6 Å, W at 2.2 Å, Zr at 2.7 Å", "on_the_relaxed_bare_face": "each element's outermost atom lies at a depth of 0.0 Å for W and 1.5 Å for Zr", "bare_work_function_eV": 5.07}, "film": {"formula": "CoPt", "space_group": "P4/mmm", "lattice_lengths_A": [2.672, 2.672, 3.711], "face": "(101)", "cells_in_the_ending": 1, "outer_planes_before_relaxing": "CoPt, CoPt at 2.2 Å", "on_the_relaxed_bare_face": "each element's outermost atom lies at a depth of 0.0 Å for Pt and 0.1 Å for Co", "note": "The lattice lengths are the unstrained crystal's, and the bare levels the strained film's.", "bare_work_function_eV": 5.07}, "fit": "2 cells of CoPt(101) on 1 of ZrW₂(111), with [11-1] along [10-1], in 25.1 Å² and 42 atoms; the film is strained by +1.9% and +0.7% in the plane and −1.4% along its normal", "values": {"work_of_separation_J_per_m2": 5.31, "shortest_distance_across_A": 2.6, "contact_potential_eV": -0.0}, "standard_errors": {}, "definitions": {"work_of_separation_J_per_m2": "The energy to part the interface into two relaxed slabs, with the film still strained.", "shortest_distance_across_A": "The shortest distance between an atom of the substrate and one of the film.", "contact_potential_eV": "The film's work function less the substrate's, on the bare faces that join."}, "search": ["the learned potential PET-MAD, with D3's dispersion, relaxed 48 placings of 3 pairs of endings, and has a work of separation of 5.98 J/m² for this one", "ZrW₂ ends, before relaxing and in one cell of its face, in W₃, Zr at 1.6 Å, W at 2.2 Å, Zr at 2.7 Å", "CoPt ends, before relaxing and in one cell of its face, in CoPt, CoPt at 2.2 Å", "CoPt's (101) is (111) on the fcc-like axes that are often used for it", "the potential has no spin, and was given Ni in place of Co", "in the search, ferromagnetic CoPt kept its bulk's structure throughout"], "other_endings": ["in the same DFT with ZrW₂ ending in Zr, W at 0.5 Å, Zr at 1.1 Å, W₃ at 2.7 Å, which ranks 0.35 J/m² behind: contact potential +1.53 eV and work of separation 4.93 J/m², with a bare work function of 3.54 eV for ZrW₂ and Co–Zr nearest across (its joined cell's furthest atom, of Pt, moved 0.52 Å)"], "bonding": "shortest distance across 2.60 Å (Co–W, the film's atom first); contacts within 1.17 times their covalent radii and 0.7 Å of both atoms' shortest: Co–W 16.0 per nm² at 2.60–2.66 Å, Pt–W 20.0 per nm² at 2.68–2.70 Å", "structure": {"cell_A": [[5.379, 0.0, 0.0], [-2.689, 4.658, 0.0], [0.0, 0.0, 38.4]], "symbols": "Zr W Zr W W W Zr W Zr W W W Zr W Zr W W W Co Pt Co Pt Co Pt Co Pt Co Pt Co Pt Co Pt Co Pt Co Pt Co Pt Co Pt Co Pt", "substrate_atoms": 18, "positions_from_the_learned_potential_A": [[2.7, 1.56, 7.13], [0.01, 0.0, 7.62], [0.01, 3.11, 8.11], [4.04, 0.78, 9.7], [1.35, 0.78, 9.7], [2.7, 3.1, 9.7], [0.0, 3.1, 11.36], [2.69, 1.55, 11.9], [5.38, 0.0, 12.46], [1.35, 2.33, 14.11], [-1.34, 2.33, 14.11], [2.69, 0.0, 14.11], [0.0, 0.0, 15.74], [-0.0, 3.11, 16.3], [2.69, 1.56, 16.89], [-1.4, 3.92, 18.46], [1.38, 3.89, 18.45], [0.02, 1.52, 18.45], [2.47, 0.13, 31.27], [1.13, 2.46, 31.27], [1.16, 4.0, 29.13], [-1.53, 4.0, 29.13], [2.54, 3.2, 27.0], [-0.15, 3.2, 27.0], [2.57, 0.08, 24.86], [1.22, 2.41, 24.86], [1.26, 3.94, 22.72], [-1.43, 3.94, 22.72], [1.29, 0.82, 20.58], [-0.06, 3.15, 20.58], [3.82, 2.46, 31.27], [5.16, 0.13, 31.27], [-0.19, 1.67, 29.13], [2.5, 1.67, 29.13], [1.19, 0.87, 27.0], [3.88, 0.87, 27.0], [3.91, 2.41, 24.86], [5.26, 0.08, 24.86], [-0.09, 1.61, 22.72], [2.6, 1.61, 22.72], [2.63, 3.15, 20.58], [3.98, 0.82, 20.58]], "relaxed_positions_A": [[2.7, 1.56, 7.13], [0.01, 0.0, 7.62], [0.01, 3.11, 8.11], [4.04, 0.78, 9.7], [1.35, 0.78, 9.7], [2.7, 3.1, 9.7], [0.0, 3.1, 11.36], [2.69, 1.55, 11.9], [5.38, 0.0, 12.46], [1.35, 2.33, 14.1], [-1.35, 2.33, 14.1], [2.69, 0.01, 14.1], [0.0, 0.0, 15.73], [0.0, 3.11, 16.27], [2.69, 1.55, 16.89], [-1.4, 3.91, 18.43], [1.39, 3.87, 18.43], [0.04, 1.52, 18.43], [2.46, 0.14, 31.33], [1.11, 2.47, 31.33], [1.14, 4.01, 29.19], [-1.55, 4.01, 29.19], [2.52, 3.21, 27.05], [-0.17, 3.21, 27.05], [2.55, 0.08, 24.9], [1.21, 2.42, 24.91], [1.26, 3.97, 22.76], [-1.44, 3.95, 22.75], [1.29, 0.8, 20.59], [-0.01, 3.12, 20.6], [3.8, 2.47, 31.33], [5.15, 0.14, 31.33], [-0.2, 1.68, 29.19], [2.49, 1.68, 29.19], [1.18, 0.88, 27.05], [3.87, 0.88, 27.05], [3.91, 2.42, 24.89], [5.24, 0.09, 24.9], [-0.11, 1.6, 22.76], [2.59, 1.62, 22.76], [2.65, 3.15, 20.6], [3.94, 0.84, 20.56]], "largest_force_eV_per_A": 0.048}, "run_times": ["structure search with the learned potential PET-MAD and D3 (42 atoms): 115 s on 16 vCPUs (AMD EPYC).", "r²SCAN+rVV10 relaxation of a slab in our DFT code, 7 runs (18 to 42 atoms): 26 to 3,855 s each on 16 vCPUs (AMD EPYC, Intel Xeon).", "r²SCAN+rVV10 single point of a slab in our DFT code, 5 runs (18 to 42 atoms): 21 to 1,488 s each on 16 vCPUs (AMD EPYC, Intel Xeon)."]}